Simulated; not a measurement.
{"formula": "K3Bi2ScTe6", "space_group": "C2/m", "property": "effective masses", "method": {"name": "r²SCAN+rVV10 without spin–orbit coupling or phonons, as the bare bands' conductivity masses, averaged over each edge's carriers at 300 K", "program": "The DFT code and BoltzTraP2 26.3.1", "known_error": "Without spin–orbit coupling, masses in compounds of Tl, Pb, Bi, Po or At can be far off, and in our tests on two lead chalcogenides were about four times the measured ones or more."}, "notes": ["A carrier's mass is the harmonic mean over directions.", "The distance to the next band is the least at one k-point, among the states within 0.1 eV of the edge.", "Spin–orbit coupling on its heavy atoms can change the masses markedly.", "Coordinates of k are in the reciprocal axes of the conventional cell.", "The remaining notes are on the crystal's structure and ground state.", "Without spin–orbit coupling, the gap in r²SCAN+rVV10 of a compound of Pb, Bi or Po can be far wider than the real one, as it is in PbTe and Bi₂Te₃.", "With spin–orbit coupling a gap in r²SCAN+rVV10 is usually too narrow, so it needn't be nearer the real one than the gap without."], "values": {"electron_mass_mₑ": 0.72, "electron_masses_by_direction_mₑ": {"along b": 0.47, "along a": 0.52, "normal to the ab plane": 15}, "electron_density_of_states_mass_mₑ": 2.5, "effective_density_of_conduction_states_at_300_K_per_cm3": 1e+20, "conduction_bottom_at": "zone-boundary point k = (0, 0, 0.5)", "distance_to_the_next_conduction_band_eV": 0.11, "hole_mass_mₑ": 0.74, "hole_masses_by_direction_mₑ": {"along b": 0.49, "along a": 0.51, "normal to the ab plane": 14}, "hole_density_of_states_mass_mₑ": 4.7, "effective_density_of_valence_states_at_300_K_per_cm3": 2.5e+20, "valence_top_at": "zone-boundary point k = (0, 1, 0)", "distance_to_the_next_valence_band_eV": 0.12}, "structure": {"cell": {"a": 7.733, "b": 13.391, "c": 8.5, "beta": 107.66}, "sites": [["K", "2a", 0, 0, 0], ["K", "4g", 0, 0.3263, 0], ["Bi", "4h", 0, 0.1656, 0.5], ["Sc", "2d", 0, 0.5, 0.5], ["Te", "4i", 0.2536, 0, 0.7108], ["Te", "8j", 0.2276, 0.3414, 0.7079]], "relaxed_in": "r²SCAN+rVV10", "starting_structure": "a calculated one from the Alexandria database"}, "ground_state": {"method": "r²SCAN+rVV10", "program": "dft", "energy_above_hull_meV_per_atom": 3, "magnetic_order": "none"}, "run_times": {"this_property": ["r²SCAN+rVV10 single point with band energies, 6 runs (12 atoms, 3×3×3 k-mesh): from 12 s (bands at 46 k-points) to 31 s (bands at 320 k-points) on 16 vCPUs (Intel Xeon), summing to 2.4 min.", "r²SCAN+rVV10 single point with band energies (12 atoms, 3×3×3 k-mesh, bands at 1 k-point): 7 s on 4 vCPUs (Intel Xeon).", "BoltzTraP2, band interpolation and Boltzmann transport (12 atoms, 8 bands, 727 irreducible k-points): 37 s on 4 vCPUs (AMD EPYC).", "Together these used 41 vCPU-minutes."]}}